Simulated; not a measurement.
{"formula": "La12Co6Ge", "space_group": "Im-3", "property": "magnetic ordering temperature, exchange couplings and magnons", "method": {"name": "r²SCAN linear response, with a classical Monte Carlo", "program": "The DFT code and UppASD 6.0.2"}, "notes": ["The spins are turned slightly, with all the electrons free to relax, and the energy is mapped on E = −Σ J e·e over pairs of unit vectors, so a positive J favours parallel spins.", "The model leaves out anisotropy, which can hold a collinear order against a small gain.", "The Curie–Weiss temperature is much rougher than an ordering temperature, and can have the wrong sign where couplings compete.", "A coupling's neighbours are the number of such pairs that an atom of its first site has, on average.", "The remaining notes are on the crystal's structure and ground state.", "r²SCAN puts the magnetic metals Cr, Fe and Co too low in energy beside many of their compounds, so one that has been made can seem unstable, most of all where that element is among its competing phases.", "r²SCAN can give a metal moments that are too large, or that the real one lacks, and can choose the wrong order."], "caution": "Some of these results are doubtful; see the notes after them.", "values": {"curie_temperature_K": null, "mean_field_temperature_K": null, "curie_weiss_temperature_K": 163, "model_keeps_the_order": false, "magnon_bandwidth_meV": null, "mean_spins_by_hirshfeld_partitioning_μB": {"Co": 0.8}, "chief_couplings": [{"pair": "Co–Co", "distance_Å": 2.27, "neighbours": 1, "spins": "parallel", "J_meV": 71.6}, {"pair": "Co–Co", "distance_Å": 4.09, "neighbours": 4, "spins": "67% opposed", "J_meV": -2.7}, {"pair": "Co–Co", "distance_Å": 6.3, "neighbours": 4, "spins": "67% opposed", "J_meV": 2.8}, {"pair": "Co–Co", "distance_Å": 6.5, "neighbours": 8, "spins": "67% opposed", "J_meV": -2.4}, {"pair": "Co–Co", "distance_Å": 8.08, "neighbours": 8, "spins": "67% opposed", "J_meV": -0.7}, {"pair": "Co–Co", "distance_Å": 10.12, "neighbours": 6, "spins": "parallel", "J_meV": {"from": -1.6, "to": -0.2}}]}, "structure": {"cell": {"a": 10.121}, "sites": [["La", "24g", 0, 0.1901, 0.3073], ["Co", "12e", 0.1122, 0, 0.5], ["Ge", "2a", 0, 0, 0]], "relaxed_in": "r²SCAN", "starting_structure": "a calculated one from the Alexandria database"}, "ground_state": {"method": "r²SCAN", "program": "dft", "energy_above_hull_meV_per_atom": 93, "magnetic_order": "ferrimagnetic", "kind_of_order_is_decided_in_this_method": false}, "notes_on_the_results": {"notes": ["In this calculation it is a metal. The moment on La (0.17 μB) counts as induced, and not as a spin. Induced moments are by Hirshfeld's partitioning. The spins of Co are given the atoms' own moments, by Hirshfeld's partitioning, since the DFT code's figure for the moment that turns with each is much smaller, or of the other sign. The magnons depend on that choice, and are rough.", "All of one atom's couplings add up to: Co +76.5 meV. In such a sum each counts as positive where it favours this order. The model fades them out between 12 and 24 Å, and each sum is of the faded ones, though the chief couplings are given whole. Pairs that the crystal's symmetry relates have different couplings in this order, which no Heisenberg model on a rigid lattice would give. The couplings are therefore averaged, and then add up to: Co +74.6 meV. In the model, parallel spins lie 16 meV per spin above this order, with the structure held.", "Cooled in UppASD, the model ends in a spiral or canted state, 4.8 meV per spin below this order. That gain is 11.3% of the cooled state's energy. In that state the Co–Co pairs at 6.50 Å that are opposed in this order have a mean cosine of 0.00, and the Co–Co pairs at 10.12 Å that are parallel in this order have a mean cosine of −1.00. That is for the averaged couplings. With those that were calculated, a small turn lowers this order's energy markedly, so a canted state or another order may lie lower.", "In a classical Monte Carlo (UppASD) the cooled state orders at 47 K, against 325 K in mean field. Since that state isn't the collinear order that was calculated, neither of its temperatures is given as a value. Couplings from small turns may not hold so far from the calculated order, so they suggest only that turning some spins would lower it. Moments this small change their size as they turn, which the model leaves out, so the temperatures may be wrong by a factor of two or more. In a ferrimagnet the Curie–Weiss temperature describes only the susceptibility far above the transition, and says little about the transition itself.", "The response is on a k-mesh of 216 points, with a smearing of 0.1 eV.", "A metal's distant couplings converge slowly. In our test on 142 metals of up to 16 atoms, by the force theorem, a k-mesh 1.5 times as fine, with the couplings faded out by 36 Å, changed the mean-field temperature by a median 1%. It changed those stiffnesses and magnon speeds that we would give as values by a median 3%, and one in ten by over 14%, and it reversed the order's stability against small turns in 9 of the metals.", "The remaining notes are on the crystal's structure and ground state.", "The magnetic order is undecided, since the lowest states are too close to rank with confidence.", "A non-collinear magnetic order, of which none was calculated, is likely to be lower."]}, "run_times": {"this_property": ["r²SCAN single point (19 atoms, 3×3×3 k-mesh, spin-polarised, light settings): 37 s on 4 vCPUs (Intel Xeon).", "r²SCAN single point with exchange couplings (19 atoms, 6×6×6 k-mesh, spin-polarised): 26 min on 16 vCPUs (Intel Xeon).", "UppASD, classical Heisenberg Monte Carlo temperature scan with the model's ground state (6 spins and 2,031 couplings per cell, supercells of some thousands of spins): 6.3 min on 2 vCPUs (Intel Xeon).", "Together these used 7.2 vCPU-hours."]}}